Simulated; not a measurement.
{"formula": "PbGaPuO5", "space_group": "C2/c", "property": "magnetic ground state among collinear orders", "method": {"name": "r²SCAN", "program": "dft", "known_error": "On compounds of Ce, Yb and the actinides in our tests, it told rightly whether a magnet has a net moment or is an antiferromagnet in 29 of 41, and gave moments to 30 of 43 that have no magnetic order."}, "notes": ["The moments are spins alone, and a site's is that within a sphere whose radius is about 0.4 of its atom's shortest bond.", "A label such as O1 counts that element's sites, in the structure's order.", "The values with spin–orbit coupling rest on a further run, with no atom moved and the spins started along c. All the others leave it out. A small change in an actinide's spin doesn't show that the coupling matters little.", "A partly filled 5f shell has several states in r²SCAN, and a calculation can end in one that is up to 0.1 eV per atom above the lowest, with another gap and another ranking of the magnetic orders.", "The moments on plutonium are the spins alone, without the orbital moment, which opposes the spin and is usually as large or larger. The real moments on plutonium, and their order, may be quite different, or they may vanish.", "r²SCAN puts the filled 5f levels of plutonium too high and the empty ones too low, so the real gap may be much wider than r²SCAN's, as it was by 1.5 to 2 eV in our tests of three dioxides."], "caution": "Some of these results are doubtful; see the notes after them.", "values": {"magnetic_order": "ferromagnetic", "kind_of_order_is_decided_in_this_method": false, "net_moment_μB_per_formula_unit": 3.0, "magnetisation_T": 0.29, "site_moments_μB": {"Pu": 2.74, "O1": -0.06, "O3": -0.03}, "with_spin_orbit": {"sizes_of_spin_moments_μB": {"Pu": 2.55}, "net_spin_moment_μB_per_formula_unit": 2.84}, "without_it_on_the_same_k_points": {"sizes_of_spin_moments_μB": {"Pu": 2.74}, "net_spin_moment_μB_per_formula_unit": 3.0}, "list_of_orders": [{"order": "spins opposed in none of the Pu–Pu pairs at 3.91 Å and all at 5.99 Å", "energy_meV_per_magnetic_atom": -72}, {"order": "spins opposed in half of the Pu–Pu pairs at 3.91 Å and all at 5.99 Å", "energy_meV_per_magnetic_atom": -65}, {"order": "spins opposed in all of the Pu–Pu pairs at 3.91 Å and all at 5.99 Å", "energy_meV_per_magnetic_atom": -60}, {"order": "parallel spins", "energy_meV_per_magnetic_atom": 0}]}, "structure": {"cell": {"a": 7.093, "b": 9.643, "c": 7.82, "beta": 113.9}, "sites": [["Pb", "4e", 0, 0.3325, 0.25], ["Ga", "4e", 0, 0.6846, 0.25], ["Pu", "4a", 0, 0, 0], ["O", "4e", 0, 0.0803, 0.25], ["O", "8f", 0.1059, 0.2059, 0.6154], ["O", "8f", 0.1895, 0.4372, 0.9147]], "relaxed_in": "r²SCAN", "starting_structure": "a calculated one from the Alexandria database"}, "ground_state": {"method": "r²SCAN", "program": "dft", "energy_above_hull_meV_per_atom": 82}, "notes_on_the_results": {"notes": ["By their coarse meshes of k-points, the list's energies can be several meV off.", "The magnetic order is undecided, since the states that were compared may fill their orbitals differently. The values are for the one that ends lowest.", "This is the lowest state found from nine collinear starts. The list's distances and energies, per Pu, are from rougher runs with fewer k-points, on the structure relaxed from parallel spins. With the two compared states relaxed and with the full k-points, the best other state lies 2.9 meV per Pu higher. The list leaves out further states, from +2.7 up.", "The rougher runs and the final ones disagree by far more than their k-points explain, so they probably reached different fillings of the orbitals. So the differences from parallel spins in the list aren't couplings of the spins, and the order is in doubt."]}}